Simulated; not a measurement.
{"material": "amorphous Hf₀.₈Zr₀.₂O₂ on GaN", "family": "amorphous insulators on GaN and silicon carbide", "design": {"channel": "GaN", "host": "Hf", "guest": "Zr", "share": 0.2, "nitrogen": 0}, "what": "one periodic stack of amorphous Hf₀.₈Zr₀.₂O₂ and GaN(0001), with two interfaces", "formula": "Ga120Hf28Zr7H18N120O79", "method": "Quenched from the melt with the learned potential PET-MAD, and partly relaxed in r²SCAN with the channel's inner planes held. The barriers use this stack's line-up, HSE06 edges for the channel, and dielectric-dependent PBE0 edges for the vibrating glass. The channel is two mirrored halves, whose backs are capped with hydrogen and face each other across a gap.", "check_against_measurements": {"summary": "Barriers for holes were compared with 18 photoemission values from three groups, mostly of simple oxides on GaN. A change of insulator within one group's values was 0.63 eV off, against 1.03 eV for predicting no change, but among the metal oxides alone it was hardly better than predicting no change. Barriers for electrons failed the same check (1.6 eV off, no better than no change), and oxynitrides, the interface's own dipole and the other properties are unchecked.", "properties": {"barrier for holes": {"bar": "missed, with an error in a change of 0.63 eV, where 0.5 was allowed and predicting no change gives 1.03", "least_change_taken_as_resolved": "0.65 eV"}}, "failed": {"barrier for electrons": "an error in a change of 1.63 eV, against a bar of 0.50 and 1.60 for predicting no change"}}, "caveats": ["The hybrid's gaps of these glasses can miss those of real films by about 2 eV either way. Silica's is 9.9 eV against a measured 8.9 (Afanas'ev and Stesmans, 2000), and MgO's barriers on GaN are 2.3 eV for holes and 0.1 for electrons, against a measured 1.2 and 2.8 (Supardan and colleagues, 2019)."], "caution": "Some of these results are doubtful; see the notes after them.", "against_photoemission": "This very pair wasn't compared. In the check's HfO₂ on GaN, the barrier for holes is 0.31 eV above the median of 2 series of measurements (whose values span 1.3 eV). This design may miss by another amount.", "quench_ps": 13.8, "barriers_ev": {"electrons": 1.84, "holes": 1.072}, "r2scan_gap_at_one_k_point_ev": 2.346, "largest_force_left_ev_angstrom": 0.091, "structure_from_learned_potential": {"lattice_angstrom": [[9.567, 5.524, 0.0], [-9.567, 5.524, 0.0], [0.0, 0.0, 44.29]], "sites_fractional": [["Ga", 0.0013, 0.4985, 0.6331], ["Ga", 0.1631, 0.8308, 0.6324], ["Ga", 0.9964, 0.0001, 0.6326], ["Ga", 0.1649, 0.3314, 0.6334], ["Ga", 0.3295, 0.6678, 0.6352], ["Ga", 0.3302, 0.1665, 0.6321], ["Ga", 0.496, 0.4952, 0.6319], ["Ga", 0.6641, 0.8298, 0.6352], ["Ga", 0.4966, 0.9985, 0.6339], ["Ga", 0.6668, 0.3297, 0.634], ["Ga", 0.8281, 0.6652, 0.6326], ["Ga", 0.832, 0.1647, 0.6346], ["N", 0.1637, 0.6655, 0.6184], ["N", 0.3303, 0.9988, 0.6189], ["N", 0.1631, 0.1661, 0.618], ["N", 0.3303, 0.5005, 0.6196], ["N", 0.4989, 0.8317, 0.6202], ["N", 0.5008, 0.3303, 0.6189], ["N", 0.6619, 0.6641, 0.6187], ["N", 0.8282, 0.9972, 0.6194], ["N", 0.6663, 0.1644, 0.619], ["N", 0.8329, 0.4992, 0.6194], ["N", 0.9954, 0.8315, 0.619], ["N", 0.998, 0.3305, 0.6194], ["Ga", 0.1665, 0.6663, 0.5748], ["Ga", 0.3334, 0.9999, 0.5748], ["Ga", 0.1661, 0.1668, 0.5744], ["Ga", 0.3325, 0.5004, 0.5752], ["Ga", 0.5001, 0.833, 0.5757], ["Ga", 0.5007, 0.3329, 0.5748], ["Ga", 0.6662, 0.667, 0.5748], ["Ga", 0.8321, 0.9996, 0.5753], ["Ga", 0.6669, 0.1663, 0.5752], ["Ga", 0.8334, 0.4997, 0.5751], ["Ga", 0.9995, 0.8331, 0.5748], ["Ga", 0.9995, 0.3326, 0.5751], ["N", 0.0, 0.5, 0.5604], ["N", 0.1667, 0.8333, 0.5604], ["N", 0.0, 0.0, 0.5604], ["N", 0.1667, 0.3333, 0.5604], ["N", 0.3333, 0.6667, 0.5604], ["N", 0.3333, 0.1667, 0.5604], ["N", 0.5, 0.5, 0.5604], ["N", 0.6667, 0.8333, 0.5604], ["N", 0.5, 0.0, 0.5604], ["N", 0.6667, 0.3333, 0.5604], ["N", 0.8333, 0.6667, 0.5604], ["N", 0.8333, 0.1667, 0.5604], ["Ga", 0.0, 0.5, 0.5162], ["Ga", 0.1667, 0.8333, 0.5162], ["Ga", 0.0, 0.0, 0.5162], ["Ga", 0.1667, 0.3333, 0.5162], ["Ga", 0.3333, 0.6667, 0.5162], ["Ga", 0.3333, 0.1667, 0.5162], ["Ga", 0.5, 0.5, 0.5162], ["Ga", 0.6667, 0.8333, 0.5162], ["Ga", 0.5, 0.0, 0.5162], ["Ga", 0.6667, 0.3333, 0.5162], ["Ga", 0.8333, 0.6667, 0.5162], ["Ga", 0.8333, 0.1667, 0.5162], ["N", 0.1667, 0.6667, 0.5018], ["N", 0.3333, 1.0, 0.5018], ["N", 0.1667, 0.1667, 0.5018], ["N", 0.3333, 0.5, 0.5018], ["N", 0.5, 0.8333, 0.5018], ["N", 0.5, 0.3333, 0.5018], ["N", 0.6667, 0.6667, 0.5018], ["N", 0.8333, 1.0, 0.5018], ["N", 0.6667, 0.1667, 0.5018], ["N", 0.8333, 0.5, 0.5018], ["N", 0.0, 0.8333, 0.5018], ["N", 1.0, 0.3333, 0.5018], ["Ga", 0.1667, 0.6667, 0.4576], ["Ga", 0.3333, 1.0, 0.4576], ["Ga", 0.1667, 0.1667, 0.4576], ["Ga", 0.3333, 0.5, 0.4576], ["Ga", 0.5, 0.8333, 0.4576], ["Ga", 0.5, 0.3333, 0.4576], ["Ga", 0.6667, 0.6667, 0.4576], ["Ga", 0.8333, 1.0, 0.4576], ["Ga", 0.6667, 0.1667, 0.4576], ["Ga", 0.8333, 0.5, 0.4576], ["Ga", 0.0, 0.8333, 0.4576], ["Ga", 1.0, 0.3333, 0.4576], ["N", 0.0, 0.5, 0.4431], ["N", 0.1667, 0.8333, 0.4431], ["N", 0.0, 0.0, 0.4431], ["N", 0.1667, 0.3333, 0.4431], ["N", 0.3333, 0.6667, 0.4431], ["N", 0.3333, 0.1667, 0.4431], ["N", 0.5, 0.5, 0.4431], ["N", 0.6667, 0.8333, 0.4431], ["N", 0.5, 0.0, 0.4431], ["N", 0.6667, 0.3333, 0.4431], ["N", 0.8333, 0.6667, 0.4431], ["N", 0.8333, 0.1667, 0.4431], ["Ga", 0.0, 0.5, 0.3989], ["Ga", 0.1667, 0.8333, 0.3989], ["Ga", 0.0, 0.0, 0.3989], ["Ga", 0.1667, 0.3333, 0.3989], ["Ga", 0.3333, 0.6667, 0.3989], ["Ga", 0.3333, 0.1667, 0.3989], ["Ga", 0.5, 0.5, 0.3989], ["Ga", 0.6667, 0.8333, 0.3989], ["Ga", 0.5, 0.0, 0.3989], ["Ga", 0.6667, 0.3333, 0.3989], ["Ga", 0.8333, 0.6667, 0.3989], ["Ga", 0.8333, 0.1667, 0.3989], ["N", 0.1667, 0.6667, 0.3845], ["N", 0.3333, 1.0, 0.3845], ["N", 0.1667, 0.1667, 0.3845], ["N", 0.3333, 0.5, 0.3845], ["N", 0.5, 0.8333, 0.3845], ["N", 0.5, 0.3333, 0.3845], ["N", 0.6667, 0.6667, 0.3845], ["N", 0.8333, 1.0, 0.3845], ["N", 0.6667, 0.1667, 0.3845], ["N", 0.8333, 0.5, 0.3845], ["N", 0.0, 0.8333, 0.3845], ["N", 1.0, 0.3333, 0.3845], ["H", 0.3333, 1.0, 0.3615], ["H", 0.1667, 0.1667, 0.3615], ["H", 0.3333, 0.5, 0.3615], ["H", 0.5, 0.8333, 0.3615], ["H", 0.6667, 0.6667, 0.3615], ["H", 0.6667, 0.1667, 0.3615], ["H", 0.8333, 0.5, 0.3615], ["H", 0.0, 0.8333, 0.3615], ["H", 1.0, 0.3333, 0.3615], ["Ga", 0.9987, 0.4994, 0.0009], ["Ga", 0.165, 0.8305, 0.0025], ["Ga", 0.0002, 0.997, 0.9976], ["Ga", 0.1645, 0.3311, 0.9997], ["Ga", 0.3337, 0.6653, 0.0023], ["Ga", 0.3321, 0.1634, 0.0018], ["Ga", 0.4968, 0.499, 0.0003], ["Ga", 0.6659, 0.8298, 0.0001], ["Ga", 0.4995, 0.0012, 0.001], ["Ga", 0.6667, 0.3345, 0.0011], ["Ga", 0.8321, 0.6668, 0.9988], ["Ga", 0.8306, 0.1644, 0.0007], ["N", 0.1648, 0.6636, 0.0153], ["N", 0.3324, 0.9966, 0.0157], ["N", 0.1642, 0.1634, 0.0138], ["N", 0.3292, 0.4963, 0.0154], ["N", 0.502, 0.8348, 0.0147], ["N", 0.4984, 0.3326, 0.0146], ["N", 0.6663, 0.6651, 0.0144], ["N", 0.8346, 0.9985, 0.0134], ["N", 0.6666, 0.1679, 0.0152], ["N", 0.8334, 0.5017, 0.0142], ["N", 0.9974, 0.8312, 0.0144], ["N", 0.9963, 0.3318, 0.0146], ["Ga", 0.1663, 0.666, 0.0592], ["Ga", 0.3336, 0.9996, 0.0594], ["Ga", 0.1656, 0.1659, 0.0582], ["Ga", 0.3327, 0.499, 0.0589], ["Ga", 0.5009, 0.8339, 0.0588], ["Ga", 0.4999, 0.3336, 0.0587], ["Ga", 0.6669, 0.6665, 0.0584], ["Ga", 0.8341, 0.9997, 0.0581], ["Ga", 0.667, 0.1671, 0.059], ["Ga", 0.8336, 0.5008, 0.0585], ["Ga", 0.999, 0.8332, 0.0585], ["Ga", 0.9998, 0.3332, 0.0586], ["N", 0.0, 0.5, 0.0731], ["N", 0.1667, 0.8333, 0.0731], ["N", 0.0, 0.0, 0.0731], ["N", 0.1667, 0.3333, 0.0731], ["N", 0.3333, 0.6667, 0.0731], ["N", 0.3333, 0.1667, 0.0731], ["N", 0.5, 0.5, 0.0731], ["N", 0.6667, 0.8333, 0.0731], ["N", 0.5, 0.0, 0.0731], ["N", 0.6667, 0.3333, 0.0731], ["N", 0.8333, 0.6667, 0.0731], ["N", 0.8333, 0.1667, 0.0731], ["Ga", 0.0, 0.5, 0.1173], ["Ga", 0.1667, 0.8333, 0.1173], ["Ga", 0.0, 0.0, 0.1173], ["Ga", 0.1667, 0.3333, 0.1173], ["Ga", 0.3333, 0.6667, 0.1173], ["Ga", 0.3333, 0.1667, 0.1173], ["Ga", 0.5, 0.5, 0.1173], ["Ga", 0.6667, 0.8333, 0.1173], ["Ga", 0.5, 0.0, 0.1173], ["Ga", 0.6667, 0.3333, 0.1173], ["Ga", 0.8333, 0.6667, 0.1173], ["Ga", 0.8333, 0.1667, 0.1173], ["N", 0.1667, 0.6667, 0.1317], ["N", 0.3333, 1.0, 0.1317], ["N", 0.1667, 0.1667, 0.1317], ["N", 0.3333, 0.5, 0.1317], ["N", 0.5, 0.8333, 0.1317], ["N", 0.5, 0.3333, 0.1317], ["N", 0.6667, 0.6667, 0.1317], ["N", 0.8333, 1.0, 0.1317], ["N", 0.6667, 0.1667, 0.1317], ["N", 0.8333, 0.5, 0.1317], ["N", 0.0, 0.8333, 0.1317], ["N", 1.0, 0.3333, 0.1317], ["Ga", 0.1667, 0.6667, 0.1759], ["Ga", 0.3333, 1.0, 0.1759], ["Ga", 0.1667, 0.1667, 0.1759], ["Ga", 0.3333, 0.5, 0.1759], ["Ga", 0.5, 0.8333, 0.1759], ["Ga", 0.5, 0.3333, 0.1759], ["Ga", 0.6667, 0.6667, 0.1759], ["Ga", 0.8333, 1.0, 0.1759], ["Ga", 0.6667, 0.1667, 0.1759], ["Ga", 0.8333, 0.5, 0.1759], ["Ga", 0.0, 0.8333, 0.1759], ["Ga", 1.0, 0.3333, 0.1759], ["N", 0.0, 0.5, 0.1904], ["N", 0.1667, 0.8333, 0.1904], ["N", 0.0, 0.0, 0.1904], ["N", 0.1667, 0.3333, 0.1904], ["N", 0.3333, 0.6667, 0.1904], ["N", 0.3333, 0.1667, 0.1904], ["N", 0.5, 0.5, 0.1904], ["N", 0.6667, 0.8333, 0.1904], ["N", 0.5, 0.0, 0.1904], ["N", 0.6667, 0.3333, 0.1904], ["N", 0.8333, 0.6667, 0.1904], ["N", 0.8333, 0.1667, 0.1904], ["Ga", 0.0, 0.5, 0.2346], ["Ga", 0.1667, 0.8333, 0.2346], ["Ga", 0.0, 0.0, 0.2346], ["Ga", 0.1667, 0.3333, 0.2346], ["Ga", 0.3333, 0.6667, 0.2346], ["Ga", 0.3333, 0.1667, 0.2346], ["Ga", 0.5, 0.5, 0.2346], ["Ga", 0.6667, 0.8333, 0.2346], ["Ga", 0.5, 0.0, 0.2346], ["Ga", 0.6667, 0.3333, 0.2346], ["Ga", 0.8333, 0.6667, 0.2346], ["Ga", 0.8333, 0.1667, 0.2346], ["N", 0.1667, 0.6667, 0.249], ["N", 0.3333, 1.0, 0.249], ["N", 0.1667, 0.1667, 0.249], ["N", 0.3333, 0.5, 0.249], ["N", 0.5, 0.8333, 0.249], ["N", 0.5, 0.3333, 0.249], ["N", 0.6667, 0.6667, 0.249], ["N", 0.8333, 1.0, 0.249], ["N", 0.6667, 0.1667, 0.249], ["N", 0.8333, 0.5, 0.249], ["N", 0.0, 0.8333, 0.249], ["N", 1.0, 0.3333, 0.249], ["H", 0.3333, 1.0, 0.272], ["H", 0.1667, 0.1667, 0.272], ["H", 0.3333, 0.5, 0.272], ["H", 0.5, 0.8333, 0.272], ["H", 0.6667, 0.6667, 0.272], ["H", 0.6667, 0.1667, 0.272], ["H", 0.8333, 0.5, 0.272], ["H", 0.0, 0.8333, 0.272], ["H", 1.0, 0.3333, 0.272], ["O", 0.666, 0.3469, 0.959], ["Hf", 0.3145, 0.5642, 0.752], ["Hf", 0.6455, 0.3525, 0.7598], ["O", 0.821, 0.1615, 0.9576], ["Zr", 0.08, 0.7613, 0.8716], ["O", 0.0022, 0.4913, 0.6755], ["Hf", 0.8188, 0.5012, 0.9276], ["O", 0.9908, 0.6677, 0.7268], ["O", 0.1665, 0.3329, 0.6759], ["O", 0.1459, 0.1773, 0.8685], ["O", 0.8602, 0.9044, 0.8517], ["O", 0.1867, 0.6296, 0.7844], ["O", 0.67, 0.8346, 0.9576], ["Hf", 0.635, 0.6333, 0.7016], ["Zr", 0.4565, 0.9054, 0.872], ["O", 0.4036, 0.4588, 0.8994], ["O", 0.2515, 0.9195, 0.7277], ["O", 0.3353, 0.1361, 0.9605], ["Hf", 0.5088, 0.1894, 0.934], ["O", 0.8592, 0.3696, 0.7281], ["O", 0.2044, 0.4764, 0.8452], ["Zr", 0.2936, 0.0455, 0.7658], ["O", 0.0144, 0.3488, 0.7792], ["Hf", 0.1746, 0.9763, 0.9332], ["O", 0.8166, 0.9884, 0.9091], ["O", 0.1341, 0.5421, 0.729], ["O", 0.7088, 0.4386, 0.8499], ["O", 0.5911, 0.0971, 0.9042], ["O", 0.275, 0.1678, 0.7285], ["Hf", 0.893, 0.0928, 0.8674], ["O", 0.5734, 0.168, 0.7378], ["O", 0.8713, 0.5941, 0.778], ["Hf", 0.3141, 0.1463, 0.8595], ["O", 0.4225, 0.3579, 0.8484], ["O", 0.3259, 0.4823, 0.7925], ["O", 0.2471, 0.1469, 0.8107], ["O", 0.9676, 0.12, 0.8211], ["O", 0.3047, 0.1756, 0.673], ["O", 0.2029, 0.3694, 0.7322], ["Hf", 0.3039, 0.6463, 0.8209], ["O", 0.006, 0.967, 0.9559], ["O", 0.1574, 0.838, 0.6743], ["Hf", 0.2176, 0.7355, 0.7066], ["O", 0.2581, 0.767, 0.8506], ["O", 0.9976, 0.5035, 0.9571], ["O", 0.6754, 0.9849, 0.8569], ["O", 0.5257, 0.0346, 0.9595], ["O", 0.7735, 0.3321, 0.7887], ["O", 0.6061, 0.3585, 0.9036], ["Hf", 0.656, 0.1411, 0.7003], ["O", 0.7526, 0.7816, 0.7329], ["Zr", 0.596, 0.5235, 0.8792], ["Zr", 0.8561, 0.2067, 0.8021], ["Hf", 0.166, 0.0043, 0.6981], ["O", 0.3361, 0.6801, 0.961], ["Zr", 0.0249, 0.9653, 0.8203], ["O", 0.3325, 0.1261, 0.905], ["O", 0.0135, 0.2664, 0.896], ["O", 0.799, 0.6276, 0.898], ["O", 0.5036, 0.0201, 0.6747], ["O", 0.4896, 0.7511, 0.7898], ["O", 0.828, 0.6639, 0.9563], ["O", 0.1671, 0.8235, 0.9603], ["Hf", 0.9831, 0.323, 0.9361], ["O", 0.4817, 0.5169, 0.9603], ["O", 0.4772, 0.7543, 0.8479], ["O", 0.4085, 0.9717, 0.7823], ["Hf", 0.3251, 0.3406, 0.7029], ["Hf", 0.8487, 0.5084, 0.6974], ["O", 0.0175, 0.8734, 0.9034], ["Zr", 0.9921, 0.5069, 0.7656], ["Hf", 0.2131, 0.3798, 0.8801], ["Hf", 0.0269, 0.3348, 0.7078], ["O", 0.8283, 0.3408, 0.9078], ["O", 0.6973, 0.3261, 0.6757], ["Hf", 0.9152, 0.7785, 0.7553], ["O", 0.6027, 0.477, 0.7907], ["O", 0.7969, 0.6363, 0.6745], ["Hf", 0.8449, 0.9752, 0.7074], ["O", 0.6828, 0.8133, 0.677], ["O", 0.8252, 0.8024, 0.7971], ["O", 0.996, 0.001, 0.6741], ["O", 0.9458, 0.1562, 0.7282], ["O", 0.9616, 0.706, 0.8359], ["O", 0.4869, 0.1118, 0.855], ["O", 0.7037, 0.0038, 0.7925], ["Hf", 0.4422, 0.6169, 0.93], ["O", 0.4577, 0.5368, 0.7278], ["O", 0.4865, 0.4794, 0.6737], ["Hf", 0.3981, 0.3583, 0.8034], ["Hf", 0.1924, 0.6848, 0.9322], ["O", 0.1291, 0.3179, 0.9594], ["Hf", 0.6667, 0.8382, 0.8256], ["Hf", 0.6905, 0.266, 0.8705], ["O", 0.4821, 0.8237, 0.9114], ["Hf", 0.5342, 0.9189, 0.7621], ["O", 0.6672, 0.9867, 0.7249], ["O", 0.0883, 0.9098, 0.781], ["O", 0.6259, 0.6915, 0.9067], ["O", 0.0203, 0.6139, 0.9058], ["O", 0.2237, 0.531, 0.9131], ["O", 0.382, 0.7623, 0.7353], ["Hf", 0.7716, 0.5944, 0.8177], ["O", 0.686, 0.4926, 0.7251], ["O", 0.3082, 0.6864, 0.6752], ["O", 0.6405, 0.6434, 0.8406], ["O", 0.8387, 0.2445, 0.8474], ["Hf", 0.8264, 0.8067, 0.9243], ["O", 0.2588, 0.8585, 0.9055], ["O", 0.1602, 0.9537, 0.8506], ["Hf", 0.6552, 0.9847, 0.9334], ["O", 0.8383, 0.1605, 0.6774], ["O", 0.0044, 0.9442, 0.7271], ["O", 0.4442, 0.2491, 0.7733]]}, "structure_after_r2scan": {"lattice_angstrom": [[9.567, 5.524, 0.0], [-9.567, 5.524, 0.0], [0.0, 0.0, 44.29]], "sites_fractional": [["Ga", 0.0026, 0.4992, 0.6329], ["Ga", 0.1642, 0.8313, 0.6324], ["Ga", 0.9978, 0.0009, 0.6323], ["Ga", 0.166, 0.3318, 0.6333], ["Ga", 0.3309, 0.6686, 0.6352], ["Ga", 0.3316, 0.1671, 0.6319], ["Ga", 0.4973, 0.4962, 0.6319], ["Ga", 0.6656, 0.8305, 0.6351], ["Ga", 0.4978, 0.9992, 0.6339], ["Ga", 0.6684, 0.3308, 0.634], ["Ga", 0.8292, 0.6657, 0.6324], ["Ga", 0.8333, 0.1653, 0.6343], ["N", 0.1652, 0.6662, 0.6184], ["N", 0.3316, 0.9993, 0.6188], ["N", 0.1646, 0.1669, 0.6178], ["N", 0.3314, 0.501, 0.6196], ["N", 0.5004, 0.8327, 0.6202], ["N", 0.5023, 0.3313, 0.6189], ["N", 0.6631, 0.6648, 0.6186], ["N", 0.8294, 0.998, 0.6193], ["N", 0.6675, 0.1652, 0.6191], ["N", 0.8342, 0.4997, 0.6193], ["N", 0.9966, 0.8321, 0.6189], ["N", 0.9993, 0.3311, 0.6193], ["Ga", 0.1667, 0.6666, 0.5748], ["Ga", 0.3335, 0.9999, 0.5749], ["Ga", 0.1662, 0.1669, 0.5744], ["Ga", 0.3327, 0.5006, 0.5753], ["Ga", 0.5003, 0.8332, 0.5758], ["Ga", 0.5009, 0.333, 0.5748], ["Ga", 0.6663, 0.6671, 0.5748], ["Ga", 0.8322, 0.9997, 0.5752], ["Ga", 0.667, 0.1664, 0.5752], ["Ga", 0.8335, 0.4998, 0.5751], ["Ga", 0.9996, 0.8332, 0.5748], ["Ga", 0.9997, 0.3327, 0.5751], ["N", 0.0, 0.5, 0.5604], ["N", 0.1667, 0.8333, 0.5604], ["N", 0.0, 0.0, 0.5604], ["N", 0.1667, 0.3333, 0.5604], ["N", 0.3333, 0.6667, 0.5604], ["N", 0.3333, 0.1667, 0.5604], ["N", 0.5, 0.5, 0.5604], ["N", 0.6667, 0.8333, 0.5604], ["N", 0.5, 0.0, 0.5604], ["N", 0.6667, 0.3333, 0.5604], ["N", 0.8333, 0.6667, 0.5604], ["N", 0.8333, 0.1667, 0.5604], ["Ga", 0.0, 0.5, 0.5162], ["Ga", 0.1667, 0.8333, 0.5162], ["Ga", 0.0, 0.0, 0.5162], ["Ga", 0.1667, 0.3333, 0.5162], ["Ga", 0.3333, 0.6667, 0.5162], ["Ga", 0.3333, 0.1667, 0.5162], ["Ga", 0.5, 0.5, 0.5162], ["Ga", 0.6667, 0.8333, 0.5162], ["Ga", 0.5, 0.0, 0.5162], ["Ga", 0.6667, 0.3333, 0.5162], ["Ga", 0.8333, 0.6667, 0.5162], ["Ga", 0.8333, 0.1667, 0.5162], ["N", 0.1667, 0.6667, 0.5018], ["N", 0.3333, 1.0, 0.5018], ["N", 0.1667, 0.1667, 0.5018], ["N", 0.3333, 0.5, 0.5018], ["N", 0.5, 0.8333, 0.5018], ["N", 0.5, 0.3333, 0.5018], ["N", 0.6667, 0.6667, 0.5018], ["N", 0.8333, 1.0, 0.5018], ["N", 0.6667, 0.1667, 0.5018], ["N", 0.8333, 0.5, 0.5018], ["N", 0.0, 0.8333, 0.5018], ["N", 1.0, 0.3333, 0.5018], ["Ga", 0.1667, 0.6667, 0.4576], ["Ga", 0.3333, 1.0, 0.4576], ["Ga", 0.1667, 0.1667, 0.4576], ["Ga", 0.3333, 0.5, 0.4576], ["Ga", 0.5, 0.8333, 0.4576], ["Ga", 0.5, 0.3333, 0.4576], ["Ga", 0.6667, 0.6667, 0.4576], ["Ga", 0.8333, 1.0, 0.4576], ["Ga", 0.6667, 0.1667, 0.4576], ["Ga", 0.8333, 0.5, 0.4576], ["Ga", 0.0, 0.8333, 0.4576], ["Ga", 1.0, 0.3333, 0.4576], ["N", 0.0, 0.5, 0.4431], ["N", 0.1667, 0.8333, 0.4431], ["N", 0.0, 0.0, 0.4431], ["N", 0.1667, 0.3333, 0.4431], ["N", 0.3333, 0.6667, 0.4431], ["N", 0.3333, 0.1667, 0.4431], ["N", 0.5, 0.5, 0.4431], ["N", 0.6667, 0.8333, 0.4431], ["N", 0.5, 0.0, 0.4431], ["N", 0.6667, 0.3333, 0.4431], ["N", 0.8333, 0.6667, 0.4431], ["N", 0.8333, 0.1667, 0.4431], ["Ga", 0.0, 0.5, 0.3989], ["Ga", 0.1667, 0.8333, 0.3989], ["Ga", 0.0, 0.0, 0.3989], ["Ga", 0.1667, 0.3333, 0.3989], ["Ga", 0.3333, 0.6667, 0.3989], ["Ga", 0.3333, 0.1667, 0.3989], ["Ga", 0.5, 0.5, 0.3989], ["Ga", 0.6667, 0.8333, 0.3989], ["Ga", 0.5, 0.0, 0.3989], ["Ga", 0.6667, 0.3333, 0.3989], ["Ga", 0.8333, 0.6667, 0.3989], ["Ga", 0.8333, 0.1667, 0.3989], ["N", 0.1667, 0.6667, 0.3845], ["N", 0.3333, 1.0, 0.3845], ["N", 0.1667, 0.1667, 0.3845], ["N", 0.3333, 0.5, 0.3845], ["N", 0.5, 0.8333, 0.3845], ["N", 0.5, 0.3333, 0.3845], ["N", 0.6667, 0.6667, 0.3845], ["N", 0.8333, 1.0, 0.3845], ["N", 0.6667, 0.1667, 0.3845], ["N", 0.8333, 0.5, 0.3845], ["N", 0.0, 0.8333, 0.3845], ["N", 1.0, 0.3333, 0.3845], ["H", 0.3333, 1.0, 0.3615], ["H", 0.1667, 0.1667, 0.3615], ["H", 0.3333, 0.5, 0.3615], ["H", 0.5, 0.8333, 0.3615], ["H", 0.6667, 0.6667, 0.3615], ["H", 0.6667, 0.1667, 0.3615], ["H", 0.8333, 0.5, 0.3615], ["H", 0.0, 0.8333, 0.3615], ["H", 1.0, 0.3333, 0.3615], ["Ga", 0.0013, 0.5021, 0.0006], ["Ga", 0.1672, 0.8331, 0.0022], ["Ga", 0.0031, 0.9994, 0.9974], ["Ga", 0.1672, 0.3339, 0.9996], ["Ga", 0.3366, 0.6679, 0.002], ["Ga", 0.3354, 0.1663, 0.0014], ["Ga", 0.4991, 0.5015, 0.9999], ["Ga", 0.6686, 0.8327, 1.0], ["Ga", 0.502, 0.0037, 0.0006], ["Ga", 0.6695, 0.3372, 0.0006], ["Ga", 0.8344, 0.6692, 0.9985], ["Ga", 0.8331, 0.1669, 0.0003], ["N", 0.1675, 0.6662, 0.015], ["N", 0.3348, 0.9989, 0.0155], ["N", 0.1671, 0.1659, 0.0136], ["N", 0.3319, 0.4992, 0.0153], ["N", 0.5045, 0.8375, 0.0146], ["N", 0.5013, 0.3353, 0.0144], ["N", 0.6687, 0.6674, 0.0143], ["N", 0.8374, 0.0012, 0.0133], ["N", 0.6691, 0.1703, 0.015], ["N", 0.8359, 0.5043, 0.0141], ["N", 0.9998, 0.8335, 0.0144], ["N", 0.9986, 0.3342, 0.0145], ["Ga", 0.1665, 0.6663, 0.059], ["Ga", 0.3339, 0.9999, 0.0592], ["Ga", 0.166, 0.1662, 0.058], ["Ga", 0.3329, 0.4993, 0.0588], ["Ga", 0.5011, 0.8343, 0.0587], ["Ga", 0.5002, 0.3339, 0.0585], ["Ga", 0.6672, 0.6667, 0.0583], ["Ga", 0.8344, 0.0002, 0.0579], ["Ga", 0.6672, 0.1673, 0.0588], ["Ga", 0.8338, 0.5011, 0.0584], ["Ga", 0.9992, 0.8334, 0.0583], ["Ga", 0.9998, 0.3335, 0.0585], ["N", 0.0, 0.5, 0.0731], ["N", 0.1667, 0.8333, 0.0731], ["N", 0.0, 0.0, 0.0731], ["N", 0.1667, 0.3333, 0.0731], ["N", 0.3333, 0.6667, 0.0731], ["N", 0.3333, 0.1667, 0.0731], ["N", 0.5, 0.5, 0.0731], ["N", 0.6667, 0.8333, 0.0731], ["N", 0.5, 0.0, 0.0731], ["N", 0.6667, 0.3333, 0.0731], ["N", 0.8333, 0.6667, 0.0731], ["N", 0.8333, 0.1667, 0.0731], ["Ga", 0.0, 0.5, 0.1173], ["Ga", 0.1667, 0.8333, 0.1173], ["Ga", 0.0, 0.0, 0.1173], ["Ga", 0.1667, 0.3333, 0.1173], ["Ga", 0.3333, 0.6667, 0.1173], ["Ga", 0.3333, 0.1667, 0.1173], ["Ga", 0.5, 0.5, 0.1173], ["Ga", 0.6667, 0.8333, 0.1173], ["Ga", 0.5, 0.0, 0.1173], ["Ga", 0.6667, 0.3333, 0.1173], ["Ga", 0.8333, 0.6667, 0.1173], ["Ga", 0.8333, 0.1667, 0.1173], ["N", 0.1667, 0.6667, 0.1317], ["N", 0.3333, 1.0, 0.1317], ["N", 0.1667, 0.1667, 0.1317], ["N", 0.3333, 0.5, 0.1317], ["N", 0.5, 0.8333, 0.1317], ["N", 0.5, 0.3333, 0.1317], ["N", 0.6667, 0.6667, 0.1317], ["N", 0.8333, 1.0, 0.1317], ["N", 0.6667, 0.1667, 0.1317], ["N", 0.8333, 0.5, 0.1317], ["N", 0.0, 0.8333, 0.1317], ["N", 1.0, 0.3333, 0.1317], ["Ga", 0.1667, 0.6667, 0.1759], ["Ga", 0.3333, 1.0, 0.1759], ["Ga", 0.1667, 0.1667, 0.1759], ["Ga", 0.3333, 0.5, 0.1759], ["Ga", 0.5, 0.8333, 0.1759], ["Ga", 0.5, 0.3333, 0.1759], ["Ga", 0.6667, 0.6667, 0.1759], ["Ga", 0.8333, 1.0, 0.1759], ["Ga", 0.6667, 0.1667, 0.1759], ["Ga", 0.8333, 0.5, 0.1759], ["Ga", 0.0, 0.8333, 0.1759], ["Ga", 1.0, 0.3333, 0.1759], ["N", 0.0, 0.5, 0.1904], ["N", 0.1667, 0.8333, 0.1904], ["N", 0.0, 0.0, 0.1904], ["N", 0.1667, 0.3333, 0.1904], ["N", 0.3333, 0.6667, 0.1904], ["N", 0.3333, 0.1667, 0.1904], ["N", 0.5, 0.5, 0.1904], ["N", 0.6667, 0.8333, 0.1904], ["N", 0.5, 0.0, 0.1904], ["N", 0.6667, 0.3333, 0.1904], ["N", 0.8333, 0.6667, 0.1904], ["N", 0.8333, 0.1667, 0.1904], ["Ga", 0.0, 0.5, 0.2346], ["Ga", 0.1667, 0.8333, 0.2346], ["Ga", 0.0, 0.0, 0.2346], ["Ga", 0.1667, 0.3333, 0.2346], ["Ga", 0.3333, 0.6667, 0.2346], ["Ga", 0.3333, 0.1667, 0.2346], ["Ga", 0.5, 0.5, 0.2346], ["Ga", 0.6667, 0.8333, 0.2346], ["Ga", 0.5, 0.0, 0.2346], ["Ga", 0.6667, 0.3333, 0.2346], ["Ga", 0.8333, 0.6667, 0.2346], ["Ga", 0.8333, 0.1667, 0.2346], ["N", 0.1667, 0.6667, 0.249], ["N", 0.3333, 1.0, 0.249], ["N", 0.1667, 0.1667, 0.249], ["N", 0.3333, 0.5, 0.249], ["N", 0.5, 0.8333, 0.249], ["N", 0.5, 0.3333, 0.249], ["N", 0.6667, 0.6667, 0.249], ["N", 0.8333, 1.0, 0.249], ["N", 0.6667, 0.1667, 0.249], ["N", 0.8333, 0.5, 0.249], ["N", 0.0, 0.8333, 0.249], ["N", 1.0, 0.3333, 0.249], ["H", 0.3333, 1.0, 0.272], ["H", 0.1667, 0.1667, 0.272], ["H", 0.3333, 0.5, 0.272], ["H", 0.5, 0.8333, 0.272], ["H", 0.6667, 0.6667, 0.272], ["H", 0.6667, 0.1667, 0.272], ["H", 0.8333, 0.5, 0.272], ["H", 0.0, 0.8333, 0.272], ["H", 1.0, 0.3333, 0.272], ["O", 0.6728, 0.3504, 0.9587], ["Hf", 0.3177, 0.5659, 0.7519], ["Hf", 0.6527, 0.3548, 0.7594], ["O", 0.8263, 0.1653, 0.9574], ["Zr", 0.09, 0.7697, 0.8713], ["O", 0.0041, 0.493, 0.6752], ["Hf", 0.8258, 0.5075, 0.9271], ["O", 0.994, 0.6712, 0.7264], ["O", 0.1676, 0.3338, 0.6756], ["O", 0.1609, 0.1902, 0.8677], ["O", 0.8664, 0.909, 0.8518], ["O", 0.1911, 0.6332, 0.7846], ["O", 0.6734, 0.8385, 0.9577], ["Hf", 0.6373, 0.635, 0.7018], ["Zr", 0.4659, 0.9128, 0.8714], ["O", 0.41, 0.4659, 0.8981], ["O", 0.2556, 0.924, 0.7275], ["O", 0.3428, 0.1412, 0.9603], ["Hf", 0.5162, 0.1941, 0.9333], ["O", 0.8623, 0.3728, 0.7277], ["O", 0.2121, 0.4843, 0.8451], ["Zr", 0.2995, 0.0517, 0.7654], ["O", 0.0239, 0.354, 0.7781], ["Hf", 0.1823, 0.983, 0.9327], ["O", 0.8199, 0.9905, 0.9086], ["O", 0.1377, 0.5464, 0.7287], ["O", 0.7263, 0.4492, 0.8499], ["O", 0.6028, 0.1045, 0.9041], ["O", 0.2726, 0.1689, 0.7281], ["Hf", 0.8997, 0.0979, 0.8668], ["O", 0.5797, 0.1682, 0.7381], ["O", 0.8819, 0.6013, 0.7787], ["Hf", 0.3251, 0.1551, 0.8588], ["O", 0.4409, 0.3645, 0.8473], ["O", 0.3364, 0.4895, 0.7925], ["O", 0.2609, 0.1521, 0.8105], ["O", 0.9735, 0.1212, 0.8208], ["O", 0.3074, 0.1776, 0.6727], ["O", 0.2063, 0.3732, 0.7316], ["Hf", 0.3124, 0.6533, 0.8203], ["O", 0.0126, 0.9727, 0.9558], ["O", 0.1589, 0.8389, 0.6741], ["Hf", 0.2235, 0.74, 0.7067], ["O", 0.2655, 0.7731, 0.8505], ["O", 0.0015, 0.5075, 0.9571], ["O", 0.6832, 0.9923, 0.8561], ["O", 0.53, 0.0372, 0.9592], ["O", 0.7829, 0.3357, 0.7882], ["O", 0.615, 0.3647, 0.9032], ["Hf", 0.6595, 0.1436, 0.6999], ["O", 0.7551, 0.7832, 0.7327], ["Zr", 0.6038, 0.529, 0.8786], ["Zr", 0.867, 0.2108, 0.8012], ["Hf", 0.1677, 0.0059, 0.6978], ["O", 0.3419, 0.6844, 0.9608], ["Zr", 0.0307, 0.9633, 0.8206], ["O", 0.341, 0.1322, 0.9046], ["O", 0.019, 0.2664, 0.8964], ["O", 0.8066, 0.6342, 0.8977], ["O", 0.5055, 0.0219, 0.6747], ["O", 0.4963, 0.758, 0.7896], ["O", 0.8336, 0.6687, 0.9561], ["O", 0.1714, 0.828, 0.9602], ["Hf", 0.9884, 0.3272, 0.9359], ["O", 0.4852, 0.5193, 0.9599], ["O", 0.4853, 0.7622, 0.8473], ["O", 0.4145, 0.9777, 0.7818], ["Hf", 0.3271, 0.3425, 0.7026], ["Hf", 0.8527, 0.5123, 0.6972], ["O", 0.025, 0.8798, 0.9032], ["Zr", 0.9976, 0.511, 0.7654], ["Hf", 0.2175, 0.3874, 0.8802], ["Hf", 0.0297, 0.3378, 0.7078], ["O", 0.8391, 0.3496, 0.9069], ["O", 0.699, 0.3287, 0.6756], ["Hf", 0.9193, 0.7823, 0.7551], ["O", 0.6133, 0.4777, 0.7913], ["O", 0.7986, 0.6372, 0.6741], ["Hf", 0.8474, 0.9767, 0.7073], ["O", 0.6857, 0.8146, 0.6767], ["O", 0.8283, 0.8062, 0.7966], ["O", 0.9988, 0.0044, 0.6737], ["O", 0.9475, 0.1585, 0.7279], ["O", 0.9712, 0.7283, 0.8355], ["O", 0.498, 0.1186, 0.8549], ["O", 0.7108, 0.009, 0.7916], ["Hf", 0.4477, 0.6204, 0.9296], ["O", 0.4608, 0.5377, 0.7279], ["O", 0.4886, 0.4824, 0.6736], ["Hf", 0.4073, 0.3631, 0.8026], ["Hf", 0.1995, 0.692, 0.932], ["O", 0.135, 0.3248, 0.9594], ["Hf", 0.6735, 0.8448, 0.8247], ["Hf", 0.702, 0.2736, 0.8697], ["O", 0.4881, 0.8276, 0.9109], ["Hf", 0.54, 0.9247, 0.7616], ["O", 0.6706, 0.9884, 0.7241], ["O", 0.0922, 0.9154, 0.7804], ["O", 0.6318, 0.6948, 0.9069], ["O", 0.0279, 0.6225, 0.9058], ["O", 0.2273, 0.5355, 0.9131], ["O", 0.3863, 0.7648, 0.7355], ["Hf", 0.7801, 0.6023, 0.8177], ["O", 0.6914, 0.4967, 0.7254], ["O", 0.3111, 0.6876, 0.6752], ["O", 0.6481, 0.6499, 0.8404], ["O", 0.8491, 0.2507, 0.8468], ["Hf", 0.8338, 0.8123, 0.9237], ["O", 0.2652, 0.8653, 0.9055], ["O", 0.1709, 0.9619, 0.8512], ["Hf", 0.6603, 0.9878, 0.933], ["O", 0.8404, 0.1631, 0.677], ["O", 0.0061, 0.9455, 0.7267], ["O", 0.4493, 0.2579, 0.7707]]}, "definitions": "The barrier for holes is the channel's valence edge less the insulator's, and that for electrons is the insulator's conduction edge less the channel's. By our own rule, the glass's valence edge passes over one filled level for every 20 anions, which in oxides usually puts it 0.2 to 0.7 eV under the highest, and with nitrogen can put it further. Its conduction edge passes over up to as many empty levels that are spread over fewer than ten atoms.", "notes_on_the_results": {"known_limit": "Against 12 measured cases on GaN and SiC, ten of this method's conduction edges were within about 0.8 eV, as often high as low. MgO's was about 3 eV too low, and that of an oxide of Al and Ti 1.5 eV too high. So a change in the barrier for electrons between insulators was no better than predicting none. "}, "run_times": ["r²SCAN and HSE06 on the channel's crystal (4 atoms): 11 s on 16 vCPUs (Intel Xeon).", "melt, quench and vibrations of the glass with PET-MAD, 6 runs (105 atoms): 1,433 to 2,146 s each on 4 vCPUs (AMD EPYC).", "r²SCAN relaxation of the glass in the DFT code, 6 runs (105 atoms): 159 to 619 s each on 16 vCPUs (AMD EPYC, Intel Xeon).", "levels of the glass in the DFT code, once with HSE06 and twice with dielectric-dependent PBE0, 6 runs (105 atoms): 418 to 557 s each on 16 vCPUs (AMD EPYC).", "melt and quench of the insulator on the channel with PET-MAD, 10 runs (282 atoms): 700 to 2,130 s each on 16 vCPUs (AMD EPYC, Intel Xeon).", "r²SCAN relaxation of the stack in the DFT code, 10 runs (372 atoms): 416 to 819 s each on 16 vCPUs (AMD EPYC, Intel Xeon)."]}